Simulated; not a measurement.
{"formula": "CsSr2Cr2F11", "space_group": "I4/mmm", "property": "band gap and magnetic moments under pressure", "method": {"name": "r²SCAN+U (U = 1 eV on Cr), from cells of slightly less and more volume with the shape and atoms relaxed, at 0 K", "program": "dft", "known_error": "In our tests of r²SCAN on nine mostly stiff crystals without moments, the gap's dE/d ln V was on average 1.0 eV from the measured one and its dE/dP 7 meV per GPa, though a soft crystal's error per GPa can be many times that, and those tests say nothing of a magnet's slopes."}, "notes": ["The remaining notes are on the crystal's structure and ground state.", "In our tests on five chlorides and bromides, the gap in r²SCAN with a U was up to 1.5 eV too narrow. We have tested no fluoride, whose gap may be several eV too narrow.", "r²SCAN+U can choose the wrong magnetic order, or give one to a crystal that really has none."], "caution": "Some of these results are doubtful; see the notes after them.", "structure": {"cell": {"a": 5.815, "c": 14.97}, "sites": [["Cs", "2a", 0, 0, 0], ["Sr", "4d", 0, 0.5, 0.25], ["Cr", "4e", 0, 0, 0.3706], ["F", "2b", 0, 0, 0.5], ["F", "4e", 0, 0, 0.2452], ["F", "16m", 0.2306, 0.2306, 0.3596]], "relaxed_in": "r²SCAN+U (U = 1 eV on Cr)", "starting_structure": "a calculated one, made by putting other elements into a structure from the Materials Project or the Crystallography Open Database and relaxing it with the learned potential PET-OMat"}, "values": {"gap_slope_with_pressure_meV_per_GPa": -4.8, "gap_slope_with_log_volume_eV": 0.22, "least_direct_gap_slope_with_log_volume_eV": -0.57, "log_moment_slope_with_log_volume": 0.04, "hydrostatic_bulk_modulus_GPa": 45.9}, "ground_state": {"method": "r²SCAN+U", "program": "dft", "energy_above_hull_meV_per_atom": 2, "band_gap_eV": 4.17, "magnetic_order": "antiferromagnetic"}, "notes_on_the_results": {"notes": ["With 2% less and more volume (steps of 0.02 in ln V), and the shape and atoms relaxed, in the same magnetic order, the pressure changes by +0.96 and −0.88 GPa, which is a bulk modulus of 45.9 GPa. Each 1% of volume changes a by 0.50% and c by −0.01%.", "The r²SCAN+U gap changes by −5 meV when squeezed and by +4 meV when stretched, so dE/d ln V is 0.22 eV and dE/dP is −4.8 meV per GPa.", "The least direct gap changes by +11 meV when squeezed and by −11 meV when stretched, so its dE/d ln V is −0.57 eV and its dE/dP is 12.4 meV per GPa.", "The integral of the spin density's size, which is 0.39 μB per atom, changes by −0.07% when squeezed and by +0.07% when stretched, so d ln m/d ln V is 0.04.", "A slope of under 1 eV in the volume is within the method's error, so even its sign is unsure."]}, "run_times": {"this_property": ["r²SCAN+U relaxation in a fixed cell, 5 runs (16 atoms, 147 k-points, spin-polarised): from 17 s (1 step) to 42 s (5 steps) on 16 vCPUs, summing to 2.5 min.", "r²SCAN+U single point with band energies, 3 runs (16 atoms, 147 k-points, bands at 33 k-points, spin-polarised): 19 to 35 s each on 16 vCPUs (Intel Xeon), summing to 80 s.", "Together these used 61 vCPU-minutes."]}}